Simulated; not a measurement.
{"formula": "BaSrPtZn", "space_group": "R3m", "property": "orbital make-up of the electronic states", "method": {"name": "r²SCAN+rVV10, with Löwdin's projections of the states", "program": "our DFT code", "known_error": "In our tests on 61 crystals, our DFT code and VASP agreed within 0.05 eV on a centre and 1 point on a share nine times in ten, but another choice of orbitals often changes a share by 10 to 60% of itself, and typically moves a centre by 0.1 eV, or by 0.3 for an early metal's d and 0.7 for a metal's p."}, "notes": ["Our DFT code projects the states on free atoms' orbitals, made orthogonal by Löwdin's method, and our own script averages over energy, so counts and shares are approximate.", "A shell's centre is the mean energy of the middle 80% of its filled states, over all its element's atoms, and its marks are the means around their 10% and 90% points. Its count includes its share of the bonds, so a formally empty shell has one too.", "In our tests against measurement (in arXiv:1505.05245 and arXiv:2007.11150), r²SCAN put the d states of Zn and Cd 1.6 to 3.2 eV too high.", "Energies are from the Fermi level, and states are counted down to −12 eV, or −17 for Ba 5p and Zn 3d. A shell may have gaps between its marks, so its centre is a mean and needn't be a level. Weight in a distant band can pull a mark far out, and the centre too.", "Densities of states are of both spins, and are converged to about 5%, except beside narrow peaks and in dips. Those at the Fermi level are averaged over about 0.1 eV, so beside a steep edge they take in its tail.", "The rest of the states lies in shells that aren't named, such as most elements' outer s, or in no orbital, as between the atoms. Most metals' empty p shells aren't projected on, so their neighbours' counts and shares take in part of that weight.", "The empty d shells of Ba and Sr are projected on for the shares, and not for the counts.", "The d shells of Ba and Sr are wide enough to take in part of the neighbours' states, so their weight at the Fermi level can be too high.", "These states are calculated without spin–orbit coupling, which would split Ba 5p and Pt 5d."], "values": {"filled_shells": {"Ba 5p": {"electrons_per_atom": 6.0, "centre_eV": -14.28, "lower_mark_eV": -14.5, "upper_mark_eV": -14.2}, "Pt 5d": {"electrons_per_atom": 9.5, "centre_eV": -3.17, "lower_mark_eV": -4.2, "upper_mark_eV": -2.5}, "Zn 3d": {"electrons_per_atom": 10.0, "centre_eV": -7.53, "lower_mark_eV": -7.7, "upper_mark_eV": -7.4}}, "states_at_the_fermi_level_per_eV_per_atom": 0.51, "mean_states_per_eV_per_atom_in_ranges_from_the_fermi_level": {"−1.5 to 0 eV": 0.42, "−0.3 to 0 eV": 0.41, "0 to 0.3 eV": 0.98, "0 to 1.5 eV": 0.93}, "shares_at_the_fermi_level_percent": {"Ba 5d": 29, "Sr 4d": 25, "Pt 5d": 8, "the rest": 37}, "states_at_the_fermi_level_per_eV_per_atom_of_its_element": {"Ba 5d": 0.6, "Sr 4d": 0.52, "Pt 5d": 0.15, "Zn 3d": 0.006}}, "structure": {"cell": {"a": 4.448, "c": 24.204}, "sites": [["Ba", "3a", 0, 0, 0], ["Sr", "3a", 0, 0, 0.1686], ["Pt", "3a", 0, 0, 0.7548], ["Zn", "3a", 0, 0, 0.4219]], "relaxed_in": "r²SCAN+rVV10", "starting_structure": "a calculated one from the Alexandria database"}, "ground_state": {"method": "r²SCAN+rVV10", "program": "our DFT code", "energy_above_hull_meV_per_atom": 0, "magnetic_order": "none"}, "notes_on_the_results": {"notes": ["Within 1.5 eV of the Fermi level the density of states, per eV and atom and averaged over about 0.1 eV, is highest (1.46) at the upper end of that range. Within 1.5 eV of the Fermi level it is lowest (0.052) at −1.05 eV."]}, "run_times": {"this_property": ["Our DFT code, r²SCAN+rVV10 single point with density of states, 2 runs (4 atoms, 9×9×9 k-mesh, 17×17×17 k-mesh for the density of states): 31 to 35 s each on 16 vCPUs (AMD EPYC).", "Of these, the runs added for the analysis of the shells (methods run: r²SCAN+rVV10) used 8.3 vCPU-minutes.", "Of these, the runs added for the analysis of the Fermi level (methods run: r²SCAN+rVV10) used 9.3 vCPU-minutes.", "A calculation may also rest on runs that weren't added for it."]}}